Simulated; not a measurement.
{"formula": "Sr2CaMoO6", "space_group": "Pmmn", "property": "spin–orbit splittings at the band edges", "method": {"name": "r²SCAN with spin–orbit coupling", "program": "dft", "known_error": "In our tests on 11 semiconductors with no atom heavier than tellurium, r²SCAN's split-off energies were typically 5% under the measured ones (in Carrier and Wei, arXiv:cond-mat/0403409), while its gaps are usually too narrow, and its spin splittings have had only one test against measurement (Sakano et al., arXiv:1205.3005)."}, "notes": ["The bands, and so the gap, were made self-consistent with spin–orbit coupling, with no atom moved.", "The crystal has an inversion, which with time reversal keeps every level twofold, so no band's spins are split.", "Coordinates of k are in the reciprocal axes of the conventional cell.", "The remaining notes are on the crystal's structure and ground state.", "A real form can lie above another if it is made at high pressure or temperature. DFT can also misrank two forms, as r²SCAN puts rutile above anatase, and hcp Co above bcc.", "The gap in r²SCAN is typically 20 to 30% too narrow, by our tests."], "structure": {"origin_choice": 2, "cell": {"a": 5.759, "b": 8.22, "c": 6.008}, "sites": [["Sr", "4e", 0.25, 0.0132, 0.2032], ["Ca", "2a", 0.25, 0.25, 0.7278], ["Mo", "2b", 0.25, 0.75, 0.7587], ["O", "4e", 0.25, 0.5188, 0.7787], ["O", "4f", 0.5058, 0.25, 0.4443], ["O", "4f", 0.5202, 0.25, 0.9976]], "relaxed_in": "r²SCAN", "starting_structure": "a calculated one from the Materials Project"}, "values": {"r²SCAN_gap_without_the_coupling_eV": 2.42, "r²SCAN_gap_with_the_coupling_eV": 2.42, "valence_top_at": "Γ", "conduction_bottom_at": "near k = (0.46, 0, 0.5)", "valence_spin_splitting_meV": 0, "valence_spin_splitting_coefficient_α_eV_Å": 0, "conduction_spin_splitting_meV": 0, "conduction_spin_splitting_coefficient_α_eV_Å": 0}, "measured": ["Measured on Sr2CaMoO6 (P21/c): band gap 2.7 eV (powder, diffuse reflectance).", "Measured on Sr2CaMoO6 (P21/c): optical gap 2.7 eV (at room temperature, from the onset of optical absorption)."], "ground_state": {"method": "r²SCAN", "program": "dft", "energy_above_hull_meV_per_atom": 63, "magnetic_order": "none"}, "notes_on_the_results": {"notes": ["Without the coupling, neither edge is a threefold level that lies clear of the other bands, so no split-off energy is given.", "The remaining notes are on the crystal's structure and ground state.", "The crystal's relaxation began in space group Pmm2 with 20 atoms in the primitive cell, and ended within 0.03 Å of the higher symmetry of space group Pmmn.", "The crystal lies 63 meV per atom above another structure of this formula, a measured one (COD 1536764) in space group P2_1/c."]}, "run_times": {"this_property": ["r²SCAN+SOC single point with band energies (20 atoms, 36 k-points, with a search for the band edges): 4.0 min on 16 vCPUs (AMD EPYC)."]}}